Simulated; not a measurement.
{"formula": "ScIrCuAl", "space_group": "F-43m", "property": "relaxed structure and formation energy", "method": {"name": "r²SCAN", "program": "dft", "known_error": "On alloys and other crystals with few anions or none in our tests, it missed measured formation enthalpies by 0.05 eV per atom and volumes by 1.5% on average. Its competing phases and elements may have used any of our builds. Put on one zero, their energies agreed within 0.13 meV per atom in nine of ten, but about one magnetic run in fifty ended in another state."}, "notes": ["A learned potential took the relaxation's first steps, and DFT finished it. No distortion of lower symmetry was looked for, except any that an order of spins or orbitals brings, so the crystal may be unstable against one.", "The values with spin–orbit coupling rest on a further run, with no atom moved. All the others leave it out.", "The hull is built from a list of measured and predicted phases of these elements, in the same method. Most of those were relaxed by a learned potential and then loosely by DFT, which in a few left the potential's cell as it was.", "In our tests the cohesive energies of 22 transition metals missed by 0.4 eV per atom on average, and a compound carries its elements' errors in proportion.", "The states at the Fermi level are averaged over about 0.1 eV.", "The formation energy is relative to hcp Sc (ferromagnetic in r²SCAN, unlike the real metal; the moments lower that metal by about 40 meV per Sc atom), fcc Ir, fcc Cu and fcc Al.", "Our list of phases has no other structure of this formula, so none was compared."], "values": {"formation_energy_eV_per_atom": -0.725, "energy_above_hull_meV_per_atom": 70, "cohesive_energy_eV_per_atom": 5.38, "band_gap_eV": 0.0, "states_at_fermi_level_per_eV_per_atom": 0.53, "unenhanced_sommerfeld_coefficient_mJ_per_K2_per_mol_of_atoms": 1.25, "density_g_per_cm3": 9.12, "volume_Å3_per_atom": 14.92, "magnetic_order": "none", "formation_energy_with_spin_orbit_eV_per_atom": -0.715, "band_gap_with_spin_orbit_eV": 0.0, "states_at_fermi_level_with_spin_orbit_per_eV_per_atom": 0.5, "dimensions_of_bonding": 3, "is_polar": false, "nearest_neighbours_Å": {"Ir–Al": 2.69, "Sc–Cu": 2.69}, "neighbours": {"Sc": "4 Cu at 2.69 Å, 4 Ir at 2.69 Å and 6 Al at 3.10 Å", "Ir": "4 Al at 2.69 Å, 4 Sc at 2.69 Å and 6 Cu at 3.10 Å", "Cu": "4 Sc at 2.69 Å, 4 Al at 2.69 Å and 6 Ir at 3.10 Å", "Al": "4 Ir at 2.69 Å, 4 Cu at 2.69 Å and 6 Sc at 3.10 Å"}, "lowest_mixture_of_other_formulas": [{"formula": "Sc6Ir5Al7", "space_group": "P6_3/mcm", "share_of_atoms": 0.562, "formation_energy_eV_per_atom": -1.045, "structure_is_from": "OQMD"}, {"formula": "Cu", "share_of_atoms": 0.25}, {"formula": "ScIr2Al", "space_group": "Fm-3m", "share_of_atoms": 0.125, "formation_energy_eV_per_atom": -1.095, "structure_is_from": "the Materials Project"}, {"formula": "ScIr", "space_group": "Pm-3m", "share_of_atoms": 0.062, "formation_energy_eV_per_atom": -1.122, "structure_is_from": "the Materials Project"}], "energy_above_that_mixture_meV_per_atom": 70}, "structure": {"cell": {"a": 6.204}, "sites": [["Sc", "4a", 0, 0, 0], ["Ir", "4c", 0.25, 0.25, 0.25], ["Cu", "4d", 0.75, 0.75, 0.75], ["Al", "4b", 0.5, 0.5, 0.5]], "relaxed_in": "r²SCAN", "before_relaxation": {"source": "a calculated one from the Open Quantum Materials Database", "space_group": "F-43m", "cell": {"a": 6.238}, "sites": [["Sc", "4a", 0, 0, 0], ["Ir", "4c", 0.25, 0.25, 0.25], ["Cu", "4d", 0.75, 0.75, 0.75], ["Al", "4b", 0.5, 0.5, 0.5]]}}, "notes_on_the_results": {"notes": ["No lower state came from starting with parallel or opposed spins."]}, "run_times": {"relaxation_and_ground_state": ["The learned potential PET-MAD, first guess at the structure, which DFT may not use (4 atoms): 10 s on 4 vCPUs (AMD EPYC).", "r²SCAN single point, 11 runs: from 3 s (4 atoms, 8×8×8 k-mesh, light settings) to 25 s (8 atoms, 256 k-points, spin-polarised, light settings) on 4 vCPUs (Intel Xeon), summing to 2.1 min.", "r²SCAN relaxation, 2 runs (4 atoms): 10 s (9×9×9 k-mesh, 5 steps) and 16 s (15×15×15 k-mesh, 4 steps) on 4 vCPUs (Intel Xeon).", "r²SCAN single point with band energies (4 atoms, 9×9×9 k-mesh, bands at 132 k-points): 12 s on 4 vCPUs (Intel Xeon).", "r²SCAN single point with density of states (4 atoms, 13×13×13 k-mesh): 10 s on 4 vCPUs (Intel Xeon).", "r²SCAN+SOC single point with density of states (4 atoms, 13×13×13 k-mesh): 11 s on 16 vCPUs (Intel Xeon).", "Together these used 15 vCPU-minutes."]}}